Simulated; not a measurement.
{"formula": "La12Ni6Au", "space_group": "Im-3", "property": "Bader charges", "method": {"name": "r²SCAN, with Bader's analysis of the density", "program": "our DFT code", "known_error": "In our tests on over 100 crystals, our DFT code's and VASP's mean charges of an element differed by 0.01 e in the median, and by about 0.3 e at most, in perchlorates, where our DFT code's match a calculation with all the electrons."}, "notes": ["A Bader charge is not an oxidation state: in a salt it's usually smaller, and in an alloy it also counts how the atoms share the space.", "Our own script averages the atoms' charges, and gives any maximum of the density on a bond between two like atoms of a non-metal or metalloid to those atoms.", "Electrons between the atoms, as in an electride, count as an atom's unless the density has a maximum there.", "The values leave out spin–orbit coupling."], "structure": {"cell": {"a": 10.099}, "sites": [["La", "24g", 0, 0.1823, 0.3067], ["Ni", "12e", 0.1278, 0, 0.5], ["Au", "2a", 0, 0, 0]], "relaxed_in": "r²SCAN", "starting_structure": "a calculated one from the Alexandria database"}, "values": {"mean_charges_e": {"La": 0.88, "Ni": -1.34, "Au": -2.03}, "mean_basin_volumes_Å3": {"La": 27.9, "Ni": 22.3, "Au": 41.5}, "electrons_outside_the_atoms_per_formula_unit": 0.45}, "ground_state": {"method": "r²SCAN", "program": "our DFT code", "energy_above_hull_meV_per_atom": 4, "magnetic_order": "none"}, "notes_on_the_results": {"notes": ["The density has maxima away from the nuclei, whose 0.45 electrons per formula unit belong to no atom."]}, "run_times": {"this_property": ["Our DFT code, r²SCAN single point with Bader charges (19 atoms, 6×6×6 k-mesh): 24 s on 16 vCPUs (AMD EPYC)."]}}